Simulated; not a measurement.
{"series": "The ions of NbOₙCl, in the gas", "what_changes": "the number of O ligands, n", "about": "These values are gathered from the members' own records, and the series may have further members that aren't given here. A pair of members is compared in the methods that have both. The methods disagree on it if two put it in opposite orders, each by more than any stated margin, and it's otherwise too close to tell if one is within that margin. Signs are counted likewise. A percentage is null where the mean size is within the margin. Agreement between methods doesn't show that they're right.", "quantities": [{"quantity": "the vertical ionisation energy, in eV", "methods_and_checks": ["Single points in PySCF, in a triple-zeta basis with diffuse functions (quadruple zeta for CCSD(T)), on ωB97X-D3(BJ) structures, with a shared spin–orbit shift and, unless the value is vertical, zero-point energy. A member may never have been made. The check that follows covers only the members that are marked as within it. On 24 measured vertical ionisation energies of transition metals' compounds (d⁰ and d¹⁰ halides and oxides, metallocenes and two carbonyls), ωB97M-V is off by a mean of 0.22 eV (2.3%), which passes the limit of 5% that was set beforehand, as do its trends."], "members": [{"member": "NbCl", "ωB97M-V": 7.27, "PBE0-D3(BJ)": 7.38, "r²SCAN-D4": 7.38, "B2GP-PLYP-D3(BJ)": 7.21, "CCSD(T)": 7.39}, {"member": "NbOCl", "ωB97M-V": 8.03, "PBE0-D3(BJ)": 8.08, "r²SCAN-D4": 8.02, "B2GP-PLYP-D3(BJ)": 7.87, "CCSD(T)": 7.93}, {"member": "NbO2Cl", "note": "In the reference determinant of B2GP-PLYP-D3(BJ), NbO2Cl⁺ at the neutral's structure is a mixture of spins (⟨S²⟩ is 0.92, against 0.75 for a pure doublet), which makes B2GP-PLYP-D3(BJ) less sure.", "ωB97M-V": 11.16, "PBE0-D3(BJ)": 10.95, "r²SCAN-D4": 10.82, "B2GP-PLYP-D3(BJ)": 11.48, "CCSD(T)": 11.22}], "agreement": {"margin": 0.05, "all methods": {"on_each_member's_sign": {"agree": 3, "disagree": 0}, "on_each_pair's_order": {"agree": 3, "disagree": 0}}, "PBE0-D3(BJ) against ωB97M-V": {"on_each_member's_sign": {"agree": 3, "disagree": 0}, "on_each_pair's_order": {"agree": 3, "disagree": 0}, "mean_difference": -0.0167, "mean_absolute_difference_as_percent_of_the_mean_size": 1.4, "mean_absolute_difference_in_changes_between_members_as_percent_of_their_mean_size": 8.2}, "r²SCAN-D4 against ωB97M-V": {"on_each_member's_sign": {"agree": 3, "disagree": 0}, "on_each_pair's_order": {"agree": 3, "disagree": 0}, "mean_difference": -0.08, "mean_absolute_difference_as_percent_of_the_mean_size": 1.7, "mean_absolute_difference_in_changes_between_members_as_percent_of_their_mean_size": 11.6}, "B2GP-PLYP-D3(BJ) against ωB97M-V": {"on_each_member's_sign": {"agree": 3, "disagree": 0}, "on_each_pair's_order": {"agree": 3, "disagree": 0}, "mean_difference": 0.0333, "mean_absolute_difference_as_percent_of_the_mean_size": 2.0, "mean_absolute_difference_in_changes_between_members_as_percent_of_their_mean_size": 12.3}, "CCSD(T) against ωB97M-V": {"on_each_member's_sign": {"agree": 3, "disagree": 0}, "on_each_pair's_order": {"agree": 3, "disagree": 0}, "mean_difference": 0.0267, "mean_absolute_difference_as_percent_of_the_mean_size": 1.1, "mean_absolute_difference_in_changes_between_members_as_percent_of_their_mean_size": 5.7}}}, {"quantity": "the adiabatic ionisation energy, in eV", "methods_and_checks": ["Single points in PySCF, in a triple-zeta basis with diffuse functions (quadruple zeta for CCSD(T)), on ωB97X-D3(BJ) structures, with a shared spin–orbit shift and, unless the value is vertical, zero-point energy. A member may never have been made. Each ion has the lowest form that any start reached. Other isomers weren't searched for, and may lie lower. The check that follows covers only the members that are marked as within it. On 23 measured adiabatic ionisation energies of transition metals' compounds (small oxides, carbonyls, Cp compounds and three monofluorides), ωB97M-V is off by a mean of 0.22 eV (2.9%), which passes the limit of 5% that was set beforehand, as do its trends."], "members": [{"member": "NbCl", "ωB97M-V": 7.17, "PBE0-D3(BJ)": 7.26, "r²SCAN-D4": 7.3, "B2GP-PLYP-D3(BJ)": 7.11, "CCSD(T)": 7.14}, {"member": "NbOCl", "ωB97M-V": 7.9, "PBE0-D3(BJ)": 7.93, "r²SCAN-D4": 7.89, "B2GP-PLYP-D3(BJ)": 7.78, "CCSD(T)": 7.83}, {"member": "NbO2Cl", "ωB97M-V": 10.73, "PBE0-D3(BJ)": 10.57, "r²SCAN-D4": 10.47, "B2GP-PLYP-D3(BJ)": 10.88, "CCSD(T)": 10.83}], "agreement": {"margin": 0.05, "all methods": {"on_each_member's_sign": {"agree": 3, "disagree": 0}, "on_each_pair's_order": {"agree": 3, "disagree": 0}}, "PBE0-D3(BJ) against ωB97M-V": {"on_each_member's_sign": {"agree": 3, "disagree": 0}, "on_each_pair's_order": {"agree": 3, "disagree": 0}, "mean_difference": -0.0133, "mean_absolute_difference_as_percent_of_the_mean_size": 1.1, "mean_absolute_difference_in_changes_between_members_as_percent_of_their_mean_size": 7.0}, "r²SCAN-D4 against ωB97M-V": {"on_each_member's_sign": {"agree": 3, "disagree": 0}, "on_each_pair's_order": {"agree": 3, "disagree": 0}, "mean_difference": -0.0467, "mean_absolute_difference_as_percent_of_the_mean_size": 1.6, "mean_absolute_difference_in_changes_between_members_as_percent_of_their_mean_size": 11.0}, "B2GP-PLYP-D3(BJ) against ωB97M-V": {"on_each_member's_sign": {"agree": 3, "disagree": 0}, "on_each_pair's_order": {"agree": 3, "disagree": 0}, "mean_difference": -0.01, "mean_absolute_difference_as_percent_of_the_mean_size": 1.3, "mean_absolute_difference_in_changes_between_members_as_percent_of_their_mean_size": 7.6}, "CCSD(T) against ωB97M-V": {"on_each_member's_sign": {"agree": 3, "disagree": 0}, "on_each_pair's_order": {"agree": 3, "disagree": 0}, "mean_difference": 0.0, "mean_absolute_difference_as_percent_of_the_mean_size": 0.8, "mean_absolute_difference_in_changes_between_members_as_percent_of_their_mean_size": 4.8}}}, {"quantity": "the adiabatic electron affinity, in eV", "methods_and_checks": ["Single points in PySCF, in a triple-zeta basis with diffuse functions (quadruple zeta for CCSD(T)), on ωB97X-D3(BJ) structures, with a shared spin–orbit shift and, unless the value is vertical, zero-point energy. A member may never have been made. Each ion has the lowest form that any start reached. Other isomers weren't searched for, and may lie lower. The check that follows covers only the members that are marked as within it. On 36 measured adiabatic electron affinities of transition metals' compounds (mostly oxides and carbonyls, with only two halides), ωB97M-V is off by a mean of 0.20 eV (9.8%), which passes the limit of 12% that was set beforehand, as do its trends."], "members": [{"member": "NbCl", "note": "The quartet of NbCl⁻ lies too close to its sextet to be sure of its spin.", "ωB97M-V": 1.02, "PBE0-D3(BJ)": 1.11, "r²SCAN-D4": 1.16, "B2GP-PLYP-D3(BJ)": 0.97, "CCSD(T)": 1.07}, {"member": "NbOCl", "ωB97M-V": 1.63, "PBE0-D3(BJ)": 1.68, "r²SCAN-D4": 1.65, "B2GP-PLYP-D3(BJ)": 1.59, "CCSD(T)": 1.71}, {"member": "NbO2Cl", "ωB97M-V": 2.44, "PBE0-D3(BJ)": 2.43, "r²SCAN-D4": 2.43, "B2GP-PLYP-D3(BJ)": 2.33, "CCSD(T)": 2.44}], "agreement": {"margin": 0.05, "all methods": {"on_each_member's_sign": {"agree": 3, "disagree": 0}, "on_each_pair's_order": {"agree": 3, "disagree": 0}}, "PBE0-D3(BJ) against ωB97M-V": {"on_each_member's_sign": {"agree": 3, "disagree": 0}, "on_each_pair's_order": {"agree": 3, "disagree": 0}, "mean_difference": 0.0433, "mean_absolute_difference_as_percent_of_the_mean_size": 2.9, "mean_absolute_difference_in_changes_between_members_as_percent_of_their_mean_size": 7.0}, "r²SCAN-D4 against ωB97M-V": {"on_each_member's_sign": {"agree": 3, "disagree": 0}, "on_each_pair's_order": {"agree": 3, "disagree": 0}, "mean_difference": 0.05, "mean_absolute_difference_as_percent_of_the_mean_size": 3.3, "mean_absolute_difference_in_changes_between_members_as_percent_of_their_mean_size": 10.6}, "B2GP-PLYP-D3(BJ) against ωB97M-V": {"on_each_member's_sign": {"agree": 3, "disagree": 0}, "on_each_pair's_order": {"agree": 3, "disagree": 0}, "mean_difference": -0.0667, "mean_absolute_difference_as_percent_of_the_mean_size": 3.9, "mean_absolute_difference_in_changes_between_members_as_percent_of_their_mean_size": 4.9}, "CCSD(T) against ωB97M-V": {"on_each_member's_sign": {"agree": 3, "disagree": 0}, "on_each_pair's_order": {"agree": 3, "disagree": 0}, "mean_difference": 0.0433, "mean_absolute_difference_as_percent_of_the_mean_size": 2.6, "mean_absolute_difference_in_changes_between_members_as_percent_of_their_mean_size": 5.6}}}, {"quantity": "the peak of the total cross section for ionisation by electrons, in Å²", "methods_and_checks": ["The binary-encounter-Bethe (BEB) model, on PySCF's Hartree–Fock orbitals with its threshold moved to DFT's ionisation energy, or on G₀W₀'s levels from ωB97X-D3(BJ). Both have core potentials beyond Ne. On 1 measured peak cross section of a transition metal's compound, BEB on Hartree–Fock's levels is off by 0.30 Å² (2.0%), but that is too few to judge."], "members": [{"member": "NbCl", "BEB on Hartree–Fock's levels": 9.17, "BEB on G₀W₀'s levels": 10.8}, {"member": "NbOCl", "BEB on Hartree–Fock's levels": 9.34, "BEB on G₀W₀'s levels": 10.6}, {"member": "NbO2Cl", "BEB on Hartree–Fock's levels": 9.44, "BEB on G₀W₀'s levels": 10.9}], "agreement": {"BEB on G₀W₀'s levels against BEB on Hartree–Fock's levels": {"on_each_member's_sign": {"agree": 3, "disagree": 0}, "on_each_pair's_order": {"agree": 2, "disagree": 1}, "mean_difference": 1.45, "mean_absolute_difference_as_percent_of_the_mean_size": 15.6, "mean_absolute_difference_in_changes_between_members_as_percent_of_their_mean_size": 137.0}}}, {"quantity": "the mean static electronic polarisability, in Å³", "methods_and_checks": ["ωB97M-V without its VV10 term, in PySCF, with all electrons in x2c-TZVPPall and diffuse functions. The polarisability is the electronic part alone, from the dipole in small static fields. The check that follows covers only the members that are marked as within it. On 16 measured polarisabilities (of hydrides, halides, three metallocenes and OsO4), ωB97M-V is off by a mean of 0.31 Å³ (3.6%), which passes the limit of 6% that was set beforehand, as do its trends."], "members": [{"member": "NbCl", "ωB97M-V": 13.4}, {"member": "NbOCl", "ωB97M-V": 10.6}, {"member": "NbO2Cl", "ωB97M-V": 8.12}]}]}